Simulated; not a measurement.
{"formula": "Na2Co(HPO3)2", "space_group": "P2_12_12_1", "property": "relaxed structure and formation energy", "method": {"name": "r²SCAN+U (U = 2.3 eV on Co)", "program": "dft", "known_error": "On oxides and halides with a U in our tests, it missed measured formation enthalpies by 0.03 eV per atom and volumes by 1% on average. Its competing phases and elements may have used any of our builds. Put on one zero, their energies agreed within 0.13 meV per atom in nine of ten, but about one magnetic run in fifty ended in another state."}, "notes": ["A learned potential took the relaxation's first steps, and DFT finished it. No distortion of lower symmetry was looked for, except any that an order of spins or orbitals brings, so the crystal may be unstable against one.", "The hull is built from a list of measured and predicted phases of these elements, in the same method. Most of those were relaxed by a learned potential and then loosely by DFT, which in a few left the potential's cell as it was.", "The energies of the metals with a U, and of O₂, F₂ and Cl₂, each have a shift that is fitted to measured formation enthalpies.", "A label such as Na1 counts that element's sites, in the structure's order.", "The formation energy is relative to bcc Na, Co's fitted energy, H₂ molecules, black P (measured enthalpies usually start from red P or else from white P, which lies higher) and O₂'s fitted energy.", "In our tests on oxides, the gap in r²SCAN with a U missed measured ones by 0.5 eV on average, and was about as often too wide as too narrow.", "r²SCAN+U can choose the wrong magnetic order, or give one to a crystal that really has none.", "With a U, an order of the d orbitals can distort a crystal far more than it really does."], "caution": "Some of these results are doubtful; see the notes after them.", "structure": {"cell": {"a": 5.398, "b": 9.114, "c": 12.054}, "sites": [["Na", "4a", 0.2294, 0.0252, 0.4043], ["Na", "4a", 0.2472, 0.4236, 0.2815], ["Co", "4a", 0.2452, 0.1152, 0.1616], ["H", "4a", 0.2408, 0.753, 0.4213], ["H", "4a", 0.2491, 0.7626, 0.0676], ["P", "4a", 0.2348, 0.2501, 0.6838], ["P", "4a", 0.2454, 0.6237, 0.4839], ["O", "4a", 0.0088, 0.5392, 0.4559], ["O", "4a", 0.0178, 0.8203, 0.7943], ["O", "4a", 0.0271, 0.4624, 0.9451], ["O", "4a", 0.0477, 0.6529, 0.2183], ["O", "4a", 0.2403, 0.3305, 0.1055], ["O", "4a", 0.2467, 0.9044, 0.2323]], "relaxed_in": "r²SCAN+U (U = 2.3 eV on Co)", "before_relaxation": {"source": "a measured one from the Crystallography Open Database", "space_group": "Pnma", "cell": {"a": 12.091, "b": 5.4, "c": 9.115}, "sites": [["Na", "4c", 0.0955, 0.25, 0.2234], ["Na", "4c", 0.2206, 0.25, 0.8264], ["Co", "4c", 0.3398, 0.25, 0.1362], ["H", "4c", 0.083, 0.25, 0.509], ["H", "4c", 0.436, 0.25, 0.494], ["P", "4c", 0.0163, 0.25, 0.6261], ["P", "4c", 0.3156, 0.25, 0.5012], ["O", "4c", 0.2693, 0.25, 0.3465], ["O", "4c", 0.3959, 0.25, 0.9206], ["O", "8d", 0.0489, 0.0187, 0.7113], ["O", "8d", 0.2138, 0.516, 0.0844]]}}, "values": {"formation_energy_eV_per_atom": -1.913, "energy_above_hull_meV_per_atom": 12, "band_gap_eV": 3.77, "gap_is_direct": false, "least_direct_gap_eV": 3.8, "density_g_per_cm3": 2.97, "volume_Å3_per_atom": 11.4, "magnetic_order": "antiferromagnetic", "kind_of_order_is_decided_in_this_method": true, "net_moment_μB_per_formula_unit": 0.0, "dimensions_of_bonding": 3, "is_polar": false, "nearest_neighbours_Å": {"H–P": 1.4, "P–O": 1.53, "Co–O": 2.08, "Na–O": 2.28}, "neighbours": {"Na1": "5 O at 2.34 to 2.40 Å and 2 H at 2.49 and 2.76 Å [1 more O at 3.10 Å]", "Na2": "9 O at 2.28 to 2.94 Å", "Co": "6 O at 2.08 to 2.17 Å [CoO₆ octahedron, angles 83 to 97°]", "H1 and H2": "1 P at 1.40 to 1.41 Å and 1 Na at 2.49 to 2.76 Å", "P1 and P2": "1 H at 1.40 to 1.41 Å and 3 O at 1.53 Å", "O1": "1 P at 1.53 Å, 1 Co at 2.09 Å and 2 Na at 2.34 and 2.68 Å", "O2 and O4": "1 P at 1.53 Å, 1 Co at 2.13 to 2.17 Å and 3 Na (2 at 2.37 to 2.56 and 1 at 2.90 to 2.94 Å)", "O3": "1 P at 1.53 Å, 1 Co at 2.11 Å and 2 Na at 2.35 and 2.54 Å", "O5": "1 P at 1.53 Å, 1 Co at 2.08 Å and 1 Na at 2.28 Å", "O6": "1 P at 1.53 Å, 1 Co at 2.10 Å and 3 Na (1 at 2.35, 1 at 2.68 and 1 at 2.74 Å)"}, "shortest_distances_of_other_pairs_Å": {"Na–Co": 3.04, "Na–P": 3.05, "Na–Na": 3.53}, "lowest_mixture_of_other_formulas": [{"formula": "Na2H2P2O7", "space_group": "Fddd", "share_of_atoms": 0.625, "formation_energy_eV_per_atom": -2.191, "structure_is_from": "the Materials Project"}, {"formula": "Na5P3O10", "space_group": "C2/c", "share_of_atoms": 0.173, "formation_energy_eV_per_atom": -2.502, "structure_is_from": "the Materials Project"}, {"formula": "PH3", "space_group": "Pnma", "share_of_atoms": 0.077, "formation_energy_eV_per_atom": -0.032, "structure_is_from": "our own calculations"}, {"formula": "Co", "share_of_atoms": 0.077}, {"formula": "NaPO3", "space_group": "P-1", "share_of_atoms": 0.048, "formation_energy_eV_per_atom": -2.496, "structure_is_from": "the Materials Project"}], "energy_above_that_mixture_meV_per_atom": 12}, "measured": ["Measured at an unlisted temperature, in space group Pnma: a = 12.091 Å, b = 5.400 Å and c = 9.115 Å (Liu et al., European Journal of Inorganic Chemistry, page 946, 2005; COD 4031574). The relaxed volume is 0.3% smaller. The relaxed crystal is less symmetric than the measured one: its cell's shape differs by strains of up to 0.2%, and its atoms are displaced by up to 0.24 Å.", "Measured on Na2CoP2H2O6 (Pnma): volume 11.44 Å³/atom (diffraction)."], "notes_on_the_results": {"notes": ["The crystal's relaxation began in space group Pnma with 52 atoms in the primitive cell, and didn't keep that symmetry.", "Through its 2 H and 5 O, Na1 shares a face with 1 Co, edges with 3 Na and 1 Co, and corners with 2 Na and 7 P. Through its 9 O, Na2 shares faces with 3 Co, edges with 3 Na and 4 P, and corners with 8 Na and 1 P. Through its 6 O, Co shares faces with 4 Na, an edge with 1 Na, and corners with 6 P. Through its 1 H and 3 O, P1 shares edges with 3 Na, and corners with 4 Na and 3 Co. Through its 1 H and 3 O, P2 shares an edge with 1 Na, and corners with 4 Na and 3 Co.", "Another structure of this formula, a measured one (COD 4031574) in space group Pnma, is level with the crystal, and has nearly the same volume.", "The lowest calculated mixture of competing phases rests on the fitted energy of Co, with which that metal's compounds are usually off by 0.1 eV for each of its atoms, and seldom by over 0.3. Alloys and other metal-rich compounds of Co are left out in r²SCAN+U, and one of them might lower the mixture.", "Occupations of the d shells' natural orbitals, out of 1 for each spin, with U = 2.3 eV on Co: Co, majority 1.00 × 3, 0.99 × 2 and minority 1.00 × 2, 0.10, 0.09, 0.03.", "The electrons with a U may settle in several states, and this is the lowest that a search found in this cell. The orbitals with a U have less symmetry than the starting structure, and the atoms were free to follow.", "The band gap is indirect, from the zone-boundary point k = (0.5, 0, 0.5) to the zone-boundary point k = (0, 0, 0.5). The least direct gap lies at the zone-boundary point k = (0.5, 0, 0.5). Here k is in the reciprocal axes of the conventional cell."]}, "run_times": {"relaxation_and_ground_state": ["The learned potential PET-OMat, first guess at the structure, which DFT may not use (52 atoms): 11 s on 4 vCPUs (AMD EPYC).", "r²SCAN+U single point, 26 runs (spin-polarised): from 14 s (52 atoms, 8 k-points, light settings) to 2.1 min (52 atoms, 60 k-points) on 16 vCPUs (AMD EPYC), summing to 21 min.", "r²SCAN+U single point (52 atoms, 24 k-points, light settings): 36 s on 4 vCPUs (AMD EPYC).", "r²SCAN+U search for the lowest filling of the orbitals, 3 runs (52 atoms, 4 k-points, spin-polarised, light settings): 70 s to 15 min each on 4 vCPUs (AMD EPYC), summing to 30 min.", "r²SCAN+U relaxation, 2 runs (52 atoms, 24 k-points, spin-polarised): 34 s (2 steps) and 1.8 min (9 steps) on 16 vCPUs (AMD EPYC).", "r²SCAN+U single point with band energies, 2 runs (52 atoms, 60 k-points, spin-polarised): 93 s (bands at 32 k-points) and 2.0 min (bands at 54 k-points) on 16 vCPUs (AMD EPYC).", "Together these used 9.2 vCPU-hours."]}}